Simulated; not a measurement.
{"formula": "ScRuRhIn", "space_group": "F-43m", "property": "Mössbauer parameters", "of": {"nucleus": "99Ru"}, "method": {"name": "r²SCAN", "program": "dft", "known_error": "In our tests its isomer shifts missed 11 measured ones by 0.06 mm/s on average, of a range of 1.9."}, "notes": ["The parameters are for atoms at rest. Velocities are for the γ ray of 89.4 keV.", "The isomer shift is against Ru metal, from the density at the nucleus by a straight line that is fitted to the measured shifts of 11 sites. Four of those are complex ions, which we calculated in salts of our own choice."], "caution": "The crystal's structure or ground state is in some doubt; see the notes after the results.", "values": {"sites": {"Ru": {"isomer_shift_mm_per_s": -0.57, "quadrupole_coupling_mm_per_s": 0}}}, "structure": {"cell": {"a": 6.398}, "sites": [["Sc", "4a", 0, 0, 0], ["Ru", "4c", 0.25, 0.25, 0.25], ["Rh", "4d", 0.75, 0.75, 0.75], ["In", "4b", 0.5, 0.5, 0.5]], "relaxed_in": "r²SCAN", "starting_structure": "a calculated one from the Alexandria database"}, "ground_state": {"method": "r²SCAN", "program": "dft", "energy_above_hull_meV_per_atom": 24, "magnetic_order": "none"}, "notes_on_the_results": {"notes": ["By Löwdin's projections, Ru's d orbitals hold 7.64 electrons. These counts move charge from anions to cations, so they compare only between sites with like neighbours, and to about 0.03 electron.", "The remaining notes are on the crystal's structure and ground state.", "Another structure of this formula, one from Alexandria in space group Pmmm, lies 22 meV per atom below the crystal."]}, "run_times": {"this_property": ["r²SCAN single point with electric field gradients, 2 runs (4 atoms): 29 s (18×18×18 k-mesh) and 64 s (25×25×25 k-mesh) on 4 vCPUs (Intel Xeon).", "r²SCAN single point (4 atoms, 15×15×15 k-mesh): 29 s on 4 vCPUs (Intel Xeon).", "Together these used 8.1 vCPU-minutes."]}}